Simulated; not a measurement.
{"formula": "Sc3Mn2PdGe3", "space_group": "Amm2", "property": "magnetic moments under pressure", "method": {"name": "r²SCAN, from cells of slightly less and more volume with the shape and atoms relaxed, at 0 K", "program": "dft", "known_error": "In our tests of r²SCAN on three strongly magnetic metals, the net moment's fall with pressure was within 12% of the measured one in two of them, but three times too small in YFe₂, and in 29 crystals whose d ln m/d ln V was 1 or more, another meta-GGA found no magnetic order in half, and typically differed by a factor of two in the rest."}, "notes": ["The remaining notes are on the crystal's structure and ground state.", "r²SCAN can give a metal moments that are too large, or that the real one lacks, and can choose the wrong order."], "structure": {"cell": {"a": 3.98, "b": 11.641, "c": 6.713}, "sites": [["Sc", "2a", 0, 0, 0], ["Sc", "4d", 0, 0.2083, 0.3588], ["Mn", "4e", 0.5, 0.1202, 0.6929], ["Pd", "2b", 0.5, 0, 0.3211], ["Ge", "2a", 0, 0, 0.5761], ["Ge", "4e", 0.5, 0.1692, 0.0686]], "relaxed_in": "r²SCAN", "starting_structure": "a calculated one from the Open Quantum Materials Database"}, "values": {"log_moment_slope_with_log_volume": 0.63, "hydrostatic_bulk_modulus_GPa": 103}, "ground_state": {"method": "r²SCAN", "program": "dft", "energy_above_hull_meV_per_atom": 0, "magnetic_order": "antiferromagnetic"}, "notes_on_the_results": {"notes": ["With 2% less and more volume (steps of 0.02 in ln V), and the shape and atoms relaxed, in the same magnetic order, the pressure changes by +2.14 and −1.97 GPa, which is a bulk modulus of 103 GPa. Each 1% of volume changes a by 0.33%, b by 0.38% and c by 0.29%.", "The integral of the spin density's size, which is 0.97 μB per atom, changes by −1.29% when squeezed and by +1.23% when stretched, so d ln m/d ln V is 0.63."]}, "run_times": {"this_property": ["r²SCAN relaxation in a fixed cell, 6 runs (18 atoms, 270 k-points, spin-polarised): from 62 s (1 step) to 2.3 min (4 steps) on 16 vCPUs (AMD EPYC), summing to 9.8 min."]}}